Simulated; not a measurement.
{"series": "Exchange of hydroxide, oxide or water for L, with a charge of 0, to give V(V) with 2 × L, at a net charge of −1", "what_changes": "the ligand L", "about": "These values are gathered from the members' own records, and the series may have further members that aren't given here. A pair of members is compared in the methods that have both. The methods disagree on it if two put it in opposite orders, each by more than any stated margin, and it's otherwise too close to tell if one is within that margin. Signs are counted likewise. A percentage is null where the mean size is within the margin. Agreement between methods doesn't show that they're right.", "quantities": [{"quantity": "log₁₀ K of exchange, with 12 outer waters", "methods_and_checks": ["Single points in def2-TZVPD and SMD water, with any CCSD(T) in a local approximation (DLPNO) and near its basis limit, on B3LYP-D4's structures and vibrations of the lowest forms that a learned potential proposed, at 25 °C. Any CCSD(T) has ωB97M-V's outer waters. All methods share their arrangements, which scatter by about 6 kJ/mol a solute, so small differences between members may be chance. We found too few measured constants of this sort to check it. As a rough guide, this is the check of our binding constants. Against 553 binding constants that were measured, or follow from measured constants, ωB97M-V's values with 12 outer waters were 2.5 powers of ten off on average (50% of their mean size), with a mean error of +1.8.", "The local approximation can err more for a metal's oxo ions than for other species. On seven such reactions it was within 0.04 eV of canonical CCSD(T) for four, and off by 1.0, 2.2 and 2.3 powers of ten for the rest, the last being for HMnO₄'s pKa with no outer waters, which it puts at −2.0 against the canonical −4.3 (about 50% off)."], "members": [{"member": "fluoride, as HF", "note": "[VO₂F(OH)]⁻ + HF ⇌ [VO₂F₂]⁻ + H₂O. Its record lists a doubt.", "ωB97M-V": 1.3, "PBE0-D3(BJ)": -0.4, "r²SCAN-D4": -0.7, "CCSD(T)": 1.1}, {"member": "peroxide, as H₂O₂", "note": "[VO(O₂)(OH)₂]⁻ + H₂O₂ ⇌ [VO(O₂)₂(H₂O)]⁻ + H₂O. Its record lists a doubt.", "ωB97M-V": 9.9, "PBE0-D3(BJ)": 9.4, "r²SCAN-D4": 10.7}]}, {"quantity": "log₁₀ K of exchange, with no outer waters", "methods_and_checks": ["Single points in def2-TZVPD and SMD water, with any CCSD(T) in a local approximation (DLPNO) and near its basis limit, on B3LYP-D4's structures and vibrations of the lowest forms that a learned potential proposed, at 25 °C. Each species' form was chosen by ωB97M-V, allowing for outer waters, and so needn't be its lowest without them, or in another method. We found too few measured constants of this sort to check it. As a rough guide, this is the check of our binding constants. Against 553 binding constants that were measured, or follow from measured constants, ωB97M-V's values with no outer waters were 9.3 powers of ten off on average (185% of their mean size), with a mean error of +9.3.", "The local approximation can err more for a metal's oxo ions than for other species. On seven such reactions it was within 0.04 eV of canonical CCSD(T) for four, and off by 1.0, 2.2 and 2.3 powers of ten for the rest, the last being for HMnO₄'s pKa with no outer waters, which it puts at −2.0 against the canonical −4.3 (about 50% off)."], "members": [{"member": "fluoride, as HF", "note": "[VO₂F(OH)]⁻ + HF ⇌ [VO₂F₂]⁻ + H₂O. Its record lists a doubt.", "ωB97M-V": 6.5, "PBE0-D3(BJ)": 6.3, "r²SCAN-D4": 6.8, "CCSD(T)": 6.3}, {"member": "peroxide, as H₂O₂", "note": "[VO(O₂)(OH)₂]⁻ + H₂O₂ ⇌ [VO(O₂)₂(H₂O)]⁻ + H₂O. Its record lists a doubt.", "ωB97M-V": 4.9, "PBE0-D3(BJ)": 4.5, "r²SCAN-D4": 6.2, "LC-ωPBE-D3(BJ)": 5.0}]}, {"quantity": "the product's shortest bond from the centre to that ligand, in Å", "methods_and_checks": ["B3LYP-D4 in C-PCM water, with no outer waters. Each species' form was chosen by ωB97M-V, allowing for outer waters, and so needn't be its lowest without them, or in another method."], "members": [{"member": "fluoride, as HF", "note": "In [VO₂F₂]⁻.", "B3LYP-D4": 1.796}, {"member": "peroxide, as H₂O₂", "note": "In [VO(O₂)₂(H₂O)]⁻.", "B3LYP-D4": 1.852}]}]}